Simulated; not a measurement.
{"formula": "RbTlAgBr6", "space_group": "C2", "property": "effective masses", "method": {"name": "r²SCAN+rVV10 without spin–orbit coupling or phonons, as the bare bands' conductivity masses, averaged over each edge's carriers at 300 K", "program": "The DFT code and BoltzTraP2 26.3.1"}, "notes": ["A carrier's mass is the harmonic mean over directions.", "The distance to the next band is the least at one k-point, among the states within 0.1 eV of the edge.", "Spin–orbit coupling on its heavy atoms can change the masses markedly.", "The moments are held in their order, which a real crystal may have lost at 300 K. Another order, even of nearly the same energy, can halve or double a heavy mass.", "The remaining notes are on the crystal's structure and ground state.", "Without a U, the gap in r²SCAN+rVV10 of a compound with moments on an open d shell can be several times too narrow.", "r²SCAN+rVV10 can choose the wrong magnetic order, or give one to a crystal that really has none."], "caution": "Some of these results are doubtful; see the notes after them.", "structure": {"cell": {"a": 7.6, "b": 11.614, "c": 7.209, "beta": 96.71}, "sites": [["Rb", "2a", 0, 0, 0], ["Tl", "2b", 0, 0.34, 0.5], ["Ag", "2b", 0, 0.69, 0.5], ["Br", "4c", 0.1142, 0.5276, 0.7308], ["Br", "4c", 0.1876, 0.2071, 0.7495], ["Br", "4c", 0.195, 0.8421, 0.6948]], "relaxed_in": "r²SCAN+rVV10", "starting_structure": "a calculated one from the Alexandria database"}, "values": {"electron_mass_mₑ": 5.3, "electron_masses_by_direction_mₑ": {"along b": 2.4, "at 2° from the normal to the ab plane": 8.8, "at 2° from a": 24}, "electron_density_of_states_mass_mₑ": 4.2, "effective_density_of_conduction_states_at_300_K_per_cm3": 2.1e+20, "distance_to_the_next_conduction_band_of_its_spin_eV": 0.99, "hole_mass_mₑ": 7.1, "hole_masses_by_direction_mₑ": {"along b": 3.5, "along c": 13, "normal to the bc plane": 16}, "hole_density_of_states_mass_mₑ": 7.1, "effective_density_of_valence_states_at_300_K_per_cm3": 4.7e+20, "distance_to_the_next_valence_band_of_its_spin_eV": 0.35}, "ground_state": {"method": "r²SCAN+rVV10", "program": "dft", "energy_above_hull_meV_per_atom": 59, "magnetic_order": "antiferromagnetic"}, "notes_on_the_results": {"notes": ["The gap of these bands, 0.41 eV, is well under HSE06's, 1.16, so their edges may be other states than the real ones, or have other shapes.", "The magnetic cell is twice as large as the crystal's primitive cell. That folds the bands, so the next band can be the same one, brought from another wavevector."], "on_the_method": {"known_error": "We have no test on magnets or on bands as narrow as its electrons' and holes', whose masses depend strongly on the functional, and whose real carriers often hop as small polarons."}}, "run_times": {"this_property": ["r²SCAN+rVV10 single point with band energies, 5 runs (18 atoms, 64 k-points, spin-polarised): from 63 s (bands at 32 k-points) to 5.2 min (bands at 320 k-points) on 16 vCPUs (Intel Xeon), summing to 15 min.", "BoltzTraP2, band interpolation and Boltzmann transport (18 atoms, 6 bands, 241 irreducible k-points): 4 s on 4 vCPUs (Intel Xeon).", "Together these used 4.0 vCPU-hours."]}}